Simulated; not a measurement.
{"formula": "Nb3NiSi3", "space_group": "C2/m", "property": "relaxed structure and formation energy", "method": {"name": "r²SCAN", "program": "dft", "known_error": "On alloys and other crystals with few anions or none in our tests, it missed measured formation enthalpies by 0.05 eV per atom and volumes by 1.5% on average. Its competing phases and elements may have used any of our builds. Put on one zero, their energies agreed within 0.13 meV per atom in nine of ten, but about one magnetic run in fifty ended in another state."}, "notes": ["A learned potential took the relaxation's first steps, and DFT finished it. No distortion of lower symmetry was looked for, except any that an order of spins or orbitals brings, so the crystal may be unstable against one.", "The hull is built from a list of measured and predicted phases of these elements, in the same method. Most of those were relaxed by a learned potential and then loosely by DFT, which in a few left the potential's cell as it was.", "In our tests the cohesive energies of 22 transition metals missed by 0.4 eV per atom on average, and a compound carries its elements' errors in proportion.", "The states at the Fermi level are averaged over about 0.1 eV.", "A label such as Nb1 counts that element's sites, in the structure's order.", "The formation energy is relative to bcc Nb, ferromagnetic fcc Ni and diamond Si.", "Our list of phases has no other structure of this formula, so none was compared."], "values": {"formation_energy_eV_per_atom": -0.691, "energy_above_hull_meV_per_atom": 42, "cohesive_energy_eV_per_atom": 6.11, "band_gap_eV": 0.0, "states_at_fermi_level_per_eV_per_atom": 0.49, "unenhanced_sommerfeld_coefficient_mJ_per_K2_per_mol_of_atoms": 1.15, "density_g_per_cm3": 6.89, "volume_Å3_per_atom": 14.53, "magnetic_order": "none", "dimensions_of_bonding": 3, "is_polar": false, "nearest_neighbours_Å": {"Ni–Si": 2.2, "Si–Si": 2.37, "Nb–Si": 2.6}, "neighbours": {"Nb1": "6 Si (2 at 2.60, 2 at 2.70 and 2 at 2.71 Å), 4 Ni (1 at 2.74, 2 at 2.75 and 1 at 3.06 Å) and 5 Nb at 3.13 to 3.47 Å [1 more Si at 3.18 Å]", "Nb2": "7 Si at 2.62 to 2.82 Å and 10 Nb at 3.21 to 3.64 Å", "Nb3": "6 Si at 2.60 to 2.78 Å, 2 Ni at 2.83 Å and 9 Nb at 3.13 to 3.64 Å", "Ni": "4 Si (2 at 2.20, 1 at 2.24 and 1 at 2.31 Å) and 6 Nb at 2.74 to 3.06 Å", "Si1": "3 Ni (2 at 2.20 and 1 at 2.31 Å), 1 Si at 2.44 Å and 5 Nb (2 at 2.70, 2 at 2.71 and 1 at 2.72 Å)", "Si2": "2 Si at 2.37 and 2.39 Å and 7 Nb at 2.60 to 2.82 Å", "Si3": "1 Ni at 2.24 Å, 1 Si at 2.37 Å and 7 Nb at 2.60 to 2.78 Å"}, "shortest_distances_of_other_pairs_Å": {"Ni–Ni": 3.1}, "lowest_mixture_of_other_formulas": [{"formula": "Nb2NiSi2", "space_group": "Immm", "share_of_atoms": 0.714, "formation_energy_eV_per_atom": -0.766, "structure_is_from": "Alexandria"}, {"formula": "Nb5Si3", "space_group": "I4/mcm", "share_of_atoms": 0.163, "formation_energy_eV_per_atom": -0.738, "structure_is_from": "the Materials Project"}, {"formula": "NbSi2", "space_group": "P6_422", "share_of_atoms": 0.122, "formation_energy_eV_per_atom": -0.535, "structure_is_from": "the Materials Project"}], "energy_above_that_mixture_meV_per_atom": 42}, "structure": {"cell": {"a": 9.554, "b": 3.642, "c": 12.456, "beta": 110.24}, "sites": [["Nb", "4i", 0.0094, 0, 0.3756], ["Nb", "4i", 0.1063, 0, 0.921], ["Nb", "4i", 0.2487, 0, 0.2259], ["Ni", "4i", 0.2679, 0, 0.6045], ["Si", "4i", 0.364, 0, 0.4581], ["Si", "4i", 0.3823, 0, 0.9242], ["Si", "4i", 0.467, 0, 0.7661]], "relaxed_in": "r²SCAN", "before_relaxation": {"source": "a calculated one from the Alexandria database", "space_group": "C2/m", "cell": {"a": 9.635, "b": 3.667, "c": 12.512, "beta": 110.3}, "sites": [["Nb", "4i", 0.0082, 0, 0.375], ["Nb", "4i", 0.1072, 0, 0.9212], ["Nb", "4i", 0.2483, 0, 0.2254], ["Ni", "4i", 0.2682, 0, 0.6046], ["Si", "4i", 0.3646, 0, 0.458], ["Si", "4i", 0.3819, 0, 0.9242], ["Si", "4i", 0.4683, 0, 0.7666]]}}, "notes_on_the_results": {"notes": ["The relaxed crystal is itself among the listed phases, one from Alexandria.", "No lower state came from starting with parallel or opposed spins."]}, "run_times": {"relaxation_and_ground_state": ["The learned potential PET-OMat, first guess at the structure, which DFT may not use (14 atoms): 8 s on 4 vCPUs (Intel Xeon).", "r²SCAN single point, 13 runs: from 10 s (14 atoms, 200 k-points, light settings) to 6.0 min (28 atoms, 100 k-points, spin-polarised, light settings) on 4 vCPUs, summing to 14 min.", "r²SCAN relaxation (14 atoms, 225 k-points, 6 steps): 4 s on one H100 GPU.", "r²SCAN single point with band energies (14 atoms, 288 k-points, bands at 318 k-points): 32 s on 4 vCPUs (AMD EPYC 9R45).", "Together these used 57 vCPU-minutes and 4 s of an H100."]}}